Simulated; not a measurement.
{"formula": "K7CaGd2B15O30", "space_group": "R32", "property": "orbital make-up of the electronic states", "method": {"name": "r²SCAN, with Löwdin's projections of the states", "program": "our DFT code", "known_error": "In our tests on 61 crystals, our DFT code and VASP agreed within 0.05 eV on a centre and 1 point on a share nine times in ten, but another choice of orbitals often changes a share by 10 to 60% of itself, and typically moves a centre by 0.1 eV, or by 0.3 for an early metal's d and 0.7 for a metal's p."}, "notes": ["Our DFT code projects the states on free atoms' orbitals, made orthogonal by Löwdin's method, and our own script averages over energy, so counts and shares are approximate.", "A shell's centre is the mean energy of the middle 80% of its filled states, over all its element's atoms, and its marks are the means around their 10% and 90% points. Its count includes its share of the bonds, so a formally empty shell has one too.", "What a shell has below the lowest energy that is counted, as in the 2s bands of N, O and F, is left out, so its count can be short.", "r²SCAN puts Gd's filled 4f states about 3 eV too high, and its empty ones too low.", "Energies are from the valence-band top, and states are counted down to −12 eV, or −17 for K 3p. A shell may have gaps between its marks, so its centre is a mean and needn't be a level. Weight in a distant band can pull a mark far out, and the centre too.", "The shares of the highest filled and the lowest empty state are means over any states that are degenerate with them. Those within 0.3 eV can differ, since a flatter band nearby can outweigh that state.", "The empty d shell of Ca is projected on for the shares, and not for the counts.", "The d shells of Ca and Gd are wide enough to take in part of the neighbours' states, so their weight in the filled states can be too high.", "These states are calculated without spin–orbit coupling, which would split Gd 4f.", "The remaining notes are on the crystal's structure and ground state.", "The gap in r²SCAN is typically 20 to 30% too narrow, by our tests.", "r²SCAN can choose the wrong magnetic order, or give one to a crystal that really has none."], "caution": "Some of these results are doubtful; see the notes after them.", "values": {"filled_shells": {"K 3p": {"electrons_per_atom": 6.0, "centre_eV": -11.59, "lower_mark_eV": -11.7, "upper_mark_eV": -11.3}, "Gd 5d": {"electrons_per_atom": 1.1, "centre_eV": -2.71, "lower_mark_eV": -5.0, "upper_mark_eV": -0.8}, "Gd 4f": {"electrons_per_atom": 7.1, "centre_eV": -1.67, "lower_mark_eV": -1.9, "upper_mark_eV": -1.0}, "B 2p": {"electrons_per_atom": 1.1, "centre_eV": -4.66, "lower_mark_eV": -7.1, "upper_mark_eV": -2.1}, "O 2p": {"electrons_per_atom": 5.0, "centre_eV": -2.62, "lower_mark_eV": -6.7, "upper_mark_eV": -0.6}}, "shares_within_0.3_eV_of_the_valence_band_top_percent": {"O 2p": 91, "Gd 4f": 5, "B 2p": 1, "the rest": 3}, "shares_within_0.3_eV_of_the_conduction_band_bottom_percent": {"Gd 4f": 3, "O 2p": 2, "B 2p": 2, "Ca 3d": 1, "Gd 5d": 1, "the rest": 91}, "shares_of_the_highest_filled_state_percent": {"O 2p": 90, "Gd 4f": 7, "the rest": 2}, "shares_of_the_lowest_empty_state_percent": {"B 2p": 2, "Gd 4f": 1, "Ca 3d": 1, "O 2p": 1, "the rest": 95}, "other_spins_edge_below_the_valence_band_top_eV": 0.11, "other_spins_edge_above_the_conduction_band_bottom_eV": 0.0, "top_and_bottom_have_opposite_spins": true}, "structure": {"cell": {"a": 13.43, "c": 14.934}, "sites": [["K", "3a", 0, 0, 0], ["K", "9d", 0.4967, 0, 0], ["K", "9e", 0.4687, 0, 0.5], ["Ca", "3b", 0, 0, 0.5], ["Gd", "6c", 0, 0, 0.2768], ["B", "9d", 0.7529, 0, 0], ["B", "18f", 0.0801, 0.5626, 0.2741], ["B", "18f", 0.0972, 0.8679, 0.1385], ["O", "18f", 0.0061, 0.8206, 0.0796], ["O", "18f", 0.0122, 0.4971, 0.2018], ["O", "18f", 0.0286, 0.5928, 0.3407], ["O", "18f", 0.0569, 0.1659, 0.2022], ["O", "18f", 0.0685, 0.1426, 0.6119]], "relaxed_in": "r²SCAN", "starting_structure": "a measured one from the Crystallography Open Database"}, "ground_state": {"method": "r²SCAN", "program": "our DFT code", "energy_above_hull_meV_per_atom": 6, "magnetic_order": "ferromagnetic", "kind_of_order_is_decided_in_this_method": false}, "notes_on_the_results": {"notes": ["The highest energy at which K 3p holds most of the states is −11.25 eV, and the next band begins 2.85 eV above that.", "The rest of the states lies in shells that aren't named, such as most elements' outer s, or in no orbital, as between the atoms. At the conduction-band bottom it is so large that the named shells are a poor description. Most metals' empty p shells aren't projected on, so their neighbours' counts and shares take in part of that weight.", "The remaining notes are on the crystal's structure and ground state.", "The magnetic order is undecided, since the lowest states are too close to rank with confidence."]}, "run_times": {"this_property": ["Our DFT code, r²SCAN single point with density of states, 2 runs (55 atoms, 3×3×3 k-mesh, 6×6×6 k-mesh for the density of states, spin-polarised): 5.4 to 5.7 min each on 16 vCPUs (AMD EPYC).", "Of these, the runs added for the analysis of the shells (methods run: r²SCAN) used 87 vCPU-minutes.", "Of these, the runs added for the analysis of the band edges (methods run: r²SCAN) used 91 vCPU-minutes.", "A calculation may also rest on runs that weren't added for it."]}}